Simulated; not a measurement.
{"film": "amorphous In–Ga–Zn oxide (In:Ga:Zn = 2:1:2)", "defect": "an oxygen vacancy", "method": "Plane-wave PAW DFT in VASP 6.6.1, with the potentials In_d, Ga_d_GW, Zn, O and H, at 450 eV, in a periodic amorphous cell of about 72 metal atoms, made self-consistent at the one k-point (¼, ¼, ¼). Each run begins with a rough one in PBEsol, which in a charged cell gives a BRMIX warning, as it starts from neutral atoms. Every run is a single point at a structure that r²SCAN relaxed in our DFT code, in a cell that a learned potential had quenched. A defect's structure is a minimum from a search about one site. It needn't be the lowest there, nor its charge the stable one. The cell has one defect for about 100 O, and a uniform background cancels any charge. Its O are matched to the perfect film's by the least movement, which also names any vacant site, and a distance from the defect is from the nearest of that site and its H. The O K edge is the absorption of X-rays by one O's 1s electron, in the dipole approximation, as the mean of three polarisations. The cell is made self-consistent, without spin, with a whole 1s electron or half of one taken from that O and from the cell, in the meta-GGA r²SCAN or LAK. With that density held, the empty levels are found at four special k-points. A line's energy is its level, plus the cost in total energy of the whole hole in the same functional, plus one constant for each method, which puts crystalline ZnO's highest peak at 537.6 eV, the median of seven published spectra, which span 1.1 eV. Lines are Gaussians, 1 eV wide at half height, and there are no vibrations or excitations of a second electron. Everything is for 528 to 548 eV. The edge is where the cross-section first reaches 0.25 Mb, the mean energy is weighted by it, and a peak is a maximum that stands out by 3% of the highest. An initial-state shift is the depth of r²SCAN's 1s level with no hole, less the mean in the perfect cell. For that, the levels of the half of the atoms that lie furthest from the defect are aligned with the perfect cell's. The O is the hydroxyl's, or at a vacancy the one within 4 Å whose level the vacancy changes most, up or down. It's compared with the O at the same site of the perfect film. A film's spectrum would be the mean over all its O. The initial-state shifts aren't corrected for the charged defect's periodic images or background. In, Ga and Zn count as bonded to O within 2.65, 2.35 and 2.5 Å, and to H within 2.45, 2.2 and 2.25, and H to O within 1.3.", "film's_making": "The film is modelled by 7 cubic, periodic and stoichiometric cells of 161 atoms, with no surface and no hydrogen of their own. A learned potential cooled each from a melt, at 10 K/ps from 1,900 to 700 K, at no pressure. 1 more of this film's cells was dropped for beginning to crystallise. r²SCAN relaxed the cells to zero pressure, though a cube keeps a shear stress of about 1 GPa, and aged them: it put a vacancy (neutral, and +2) or a proton at each O, or a hydride beside each metal atom, relaxed, undid that and relaxed again, and kept any form that was over 0.04 eV lower with no O–O or metal–metal bond. A wider search can still find lower ones. A sputtered or ALD film isn't made so, and its structure may differ.", "known_errors": "At three sites in r²SCAN with a whole hole, a 3×3×3 mesh in place of the four k-points changed the cross-section by 1% on average, and moved the edge and peaks by at most 0.1 eV, though a faint peak can come or go. No larger cell was tried, and no second code has repeated a spectrum.", "lab_check": "Six measured peaks of crystalline β-Ga₂O₃, In₂O₃ and Mg(OH)₂ were compared with our nearest ones. On the scale that we had fixed beforehand, from the highest peaks of ZnO and MgO, r²SCAN's with a whole hole were 1.0 eV off on average, or 30% of the peaks' spacing, which misses our bar of 15%. That matched different peaks of MgO, so after seeing the spectra we set the scale here on ZnO alone. On it the miss is 0.5 eV (15%) with a whole hole in either functional, which is no fresh test. Half a hole does as well on the oxides, but gives no separate first peak in the hydroxide. The heights weren't checked, and we found no measured spectrum of a film like these or of a defect.", "series": "O K edges: oxygen vacancies in amorphous In–Ga–Zn oxide (In:Ga:Zn = 2:1:2)", "cell": {"name": "cell 3, site 115", "atoms_with_no_defect": "In28 Ga14 Zn28 O91", "side_Å": 12.62, "film's_density_g/cm³": 6.03}, "charge": "+2", "metals_about_the_vacant_site_in_the_perfect_film": "In3Zn", "atoms_within_4_Å_of_the_defect_or_described_below,_by_their_numbers_in_this_cell,_xyz_in_Å": "the vacant site: 0.00 0.00 0.00; O 98: -1.75 -0.22 0.98; In 18: -0.38 0.94 1.84; Zn 56: -1.08 -1.82 0.19; In 17: 1.71 -0.62 -1.38; O 117: -0.14 0.16 -2.33; O 105: 0.71 -2.21 -0.56; In 12: -0.16 2.41 -1.20; O 115: 1.87 1.56 -1.16; O 112: 1.54 1.68 1.78; O 127: -1.11 2.79 1.10; O 97: -2.35 -1.85 -1.32; O 159: -2.11 1.92 -1.61; In 9: -2.32 -0.04 -2.31; O 120: 3.39 -0.63 0.00; In 2: 3.42 1.39 0.58; Zn 68: -3.69 0.20 1.06; O 134: -1.08 -3.59 0.92", "O": "atom 117", "is": "the most changed O within 4 Å", "neighbours_(and_how_many_O_each_metal_has)": "In at 2.13 Å (5 O), In at 2.20 Å (6 O), In at 2.22 Å (5 O), In at 2.52 Å (6 O)", "from_the_defect_Å": 2.34, "in_the_perfect_film": "In at 2.09 Å (5 O), In at 2.15 Å (6 O), In at 2.24 Å (6 O)", "moved_from_there_Å": 0.58, "initial-state_shift_in_r²SCAN_eV": -0.17, "of_which_the_change_from_the_perfect_film_eV": 0.58, "absorption_in_the_perfect_film": {"cross-section_in_Mb_at_every_0.5_eV_from_528_eV": {"r²SCAN, whole hole": "0.00 0.00 0.00 0.01 0.03 0.09 0.21 0.39 0.52 0.64 0.71 0.71 0.68 0.65 0.66 0.69 0.75 1.00 1.13 0.93 0.79 0.73 0.66 0.57 0.50 0.41 0.32 0.27 0.25 0.24 0.24 0.25 0.27 0.26 0.26 0.26 0.28 0.29 0.31 0.35 0.36", "r²SCAN, half a hole": "0.00 0.00 0.01 0.03 0.08 0.17 0.29 0.40 0.51 0.65 0.73 0.73 0.67 0.66 0.75 0.75 0.82 1.13 1.27 1.15 1.07 1.02 0.93 0.84 0.69 0.53 0.42 0.35 0.31 0.29 0.30 0.31 0.30 0.29 0.30 0.30 0.30 0.32 0.36 0.37 0.39", "LAK, whole hole": "0.00 0.00 0.00 0.01 0.03 0.10 0.21 0.37 0.50 0.61 0.69 0.72 0.69 0.64 0.64 0.67 0.74 0.99 1.11 0.90 0.76 0.70 0.63 0.55 0.48 0.40 0.32 0.27 0.25 0.24 0.24 0.25 0.26 0.26 0.25 0.26 0.27 0.29 0.31 0.35 0.36"}, "peaks_in_eV_(and_Mb)": {"r²SCAN, whole hole": "533.3 (0.72), 536.9 (1.13)", "r²SCAN, half a hole": "533.2 (0.74), 536.9 (1.27)", "LAK, whole hole": "533.6 (0.72), 536.9 (1.11)"}, "edge_eV": {"r²SCAN, whole hole": 531.11, "r²SCAN, half a hole": 530.84, "LAK, whole hole": 531.12}, "mean_energy_eV": {"r²SCAN, whole hole": 537.92, "r²SCAN, half a hole": 538.05, "LAK, whole hole": 537.93}}, "absorption_with_the_defect": {"cross-section_in_Mb_at_every_0.5_eV_from_528_eV": {"r²SCAN, whole hole": "0.00 0.00 0.00 0.00 0.02 0.08 0.27 0.54 0.76 0.95 0.95 0.73 0.54 0.53 0.58 0.62 0.58 0.55 0.63 0.70 0.80 0.83 0.76 0.62 0.46 0.37 0.33 0.32 0.33 0.35 0.37 0.35 0.34 0.35 0.32 0.32 0.34 0.36 0.40 0.44 0.46", "r²SCAN, half a hole": "0.00 0.00 0.00 0.02 0.07 0.18 0.35 0.53 0.78 1.04 1.03 0.78 0.66 0.65 0.68 0.72 0.69 0.71 0.77 0.84 0.94 1.00 0.94 0.76 0.59 0.48 0.43 0.41 0.41 0.44 0.43 0.42 0.42 0.38 0.37 0.37 0.37 0.40 0.45 0.49 0.50", "LAK, whole hole": "0.00 0.00 0.00 0.00 0.02 0.10 0.30 0.54 0.74 0.92 0.91 0.71 0.54 0.53 0.58 0.61 0.55 0.53 0.60 0.67 0.77 0.80 0.72 0.59 0.45 0.37 0.34 0.32 0.33 0.35 0.37 0.35 0.34 0.34 0.32 0.32 0.34 0.36 0.41 0.44 0.44"}, "peaks_in_eV_(and_Mb)": {"r²SCAN, whole hole": "532.7 (0.99), 535.5 (0.62), 538.4 (0.84), 543.0 (0.37)", "r²SCAN, half a hole": "532.7 (1.08), 535.5 (0.72), 538.5 (1.00), 542.6 (0.44)", "LAK, whole hole": "532.7 (0.94), 535.4 (0.61), 538.4 (0.80), 543.0 (0.37)"}, "edge_eV": {"r²SCAN, whole hole": 530.96, "r²SCAN, half a hole": 530.7, "LAK, whole hole": 530.89}, "mean_energy_eV": {"r²SCAN, whole hole": 538.2, "r²SCAN, half a hole": 538.21, "LAK, whole hole": 538.2}}, "change_from_the_perfect_film_eV": {"edge": {"r²SCAN, whole hole": -0.15, "r²SCAN, half a hole": -0.14, "LAK, whole hole": -0.23}, "mean energy": {"r²SCAN, whole hole": 0.28, "r²SCAN, half a hole": 0.16, "LAK, whole hole": 0.27}}, "run_times": ["r²SCAN ground state, with core levels and field gradients, in VASP, 2 runs (160 to 161 atoms): 564 to 718 s each on 16 vCPUs (AMD EPYC).", "r²SCAN single point with a core hole, and its absorption at that density, in VASP, 2 runs (160 to 161 atoms): 1,686 to 1,942 s each on 16 vCPUs (AMD EPYC, Intel Xeon).", "r²SCAN single point with half a core hole, and its absorption at that density, in VASP, 2 runs (160 to 161 atoms): 2,050 to 2,407 s each on 16 vCPUs (AMD EPYC, Intel Xeon).", "LAK single point with a core hole, and its absorption at that density, in VASP, 2 runs (160 to 161 atoms): 1,905 to 2,374 s each on 16 vCPUs (AMD EPYC, Intel Xeon).", "LAK ground state, with core levels and field gradients, in VASP, 2 runs (160 to 161 atoms): 590 to 985 s each on 16 vCPUs (AMD EPYC, Intel Xeon)."]}